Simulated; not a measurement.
{"formula": "NbPt3", "space_group": "P2_1/m", "property": "relaxed structure and ground state", "method": {"name": "r²SCAN+rVV10", "program": "dft", "spin_orbit_shift_from": {"band gap": "r²SCAN+rVV10+SOC", "formation energy": "r²SCAN+rVV10+SOC"}, "in_general": "The crystal is relaxed with density functional theory in a plane-wave PAW code, using r²SCAN+rVV10, with spin. That is r²SCAN, a meta-GGA functional, with the nonlocal rVV10 term for dispersion forces. DFT starts from a learned potential's guess (PET-MAD or PET-OMat) where that lies near the starting structure, and from the starting structure too where the guess goes far. A few collinear magnetic orders are tried wherever a moment survives, and the relaxation keeps the starting symmetry unless such an order lowers it. All this is at 0 K, for perfectly ordered crystals, without zero-point energy, spin–orbit coupling or a Hubbard U."}, "structure": {"cell": {"a": 4.881, "b": 5.55, "c": 9.311, "beta": 100.69}, "sites": [["Nb", "2e", 0.1199, 0.25, 0.3778], ["Nb", "2e", 0.2873, 0.25, 0.8726], ["Pt", "2e", 0.7075, 0.25, 0.1281], ["Pt", "2e", 0.8911, 0.25, 0.6245], ["Pt", "4f", 0.2083, 0.0015, 0.1227], ["Pt", "4f", 0.3811, 0.501, 0.626]], "relaxed_in": "r²SCAN+rVV10", "starting_structure": "a calculated one from the Materials Project", "before_relaxation": {"space_group": "P2_1/m", "cell": {"a": 4.908, "b": 5.582, "c": 9.37, "beta": 100.65}, "sites": [["Nb", "2e", 0.1201, 0.25, 0.3779], ["Nb", "2e", 0.2867, 0.25, 0.8724], ["Pt", "2e", 0.7069, 0.25, 0.1278], ["Pt", "2e", 0.8907, 0.25, 0.6246], ["Pt", "4f", 0.2083, 0.0016, 0.1228], ["Pt", "4f", 0.3809, 0.5009, 0.6259]]}}, "values": {"volume_Å3_per_atom": 15.49, "density_g_per_cm3": 18.17, "formation_energy_eV_per_atom": -0.726, "cohesive_energy_eV_per_atom": 7.01, "band_gap_eV": 0.0, "formation_energy_with_spin_orbit_eV_per_atom": -0.703, "band_gap_with_spin_orbit_eV": 0.0, "magnetic_order": "none"}, "notes_on_the_results": {"notes": ["Relaxed NbPt₃: space group P2_1/m, 16 atoms in the primitive cell, 15.49 Å³ per atom, 18.17 g/cm³", "Neighbours: Nb1 has 12 Pt at 2.73 to 2.85 Å [anticuboctahedron]. Nb2 has 12 Pt at 2.72 to 2.84 Å [cuboctahedron]. Pt1 has 4 Nb (3 at 2.78 and 1 at 2.84 Å) and 8 Pt (2 at 2.78, 2 at 2.79 and 4 at 2.82 Å) [cuboctahedron]. Pt2 has 4 Nb (1 at 2.72, 1 at 2.73 and 2 at 2.78 Å) and 8 Pt at 2.77 to 2.86 Å [anticuboctahedron]. Pt3 has 8 Pt at 2.76 to 2.85 Å and 4 Nb at 2.79 to 2.85 Å [cuboctahedron]. Pt4 has 8 Pt at 2.76 to 2.86 Å and 4 Nb (3 at 2.80 and 1 at 2.81 Å) [anticuboctahedron]. The shortest Nb–Nb distance is 3.90 Å.", "Formation energy: −0.726 eV per atom, from bcc Nb (space group Im-3m) and fcc Pt (space group Fm-3m).", "Cohesive energy: 7.01 eV per atom, from free atoms. The elements' own are Nb 6.77, Pt 6.12. The calculated values leave out spin–orbit coupling, which lowers the cohesive energy of this crystal by 0.44 eV per atom, to 6.57. That estimate combines the change in its formation energy with those in the elements' own cohesive energies.", "Magnetism: no moments. No lower state came from starting with parallel or opposed spins.", "Band gap (r²SCAN+rVV10): none, so it is a metal. The density of states at the Fermi level, averaged over about 0.1 eV, is 0.40 per eV per atom.", "In r²SCAN+rVV10 it is a metal with spin–orbit coupling and without it. The coupling lowers the density of states at the Fermi level by 0.01 per eV per atom, to 0.39.", "In r²SCAN+rVV10 the coupling raises the formation energy by 0.023 eV per atom, to −0.703."]}, "run_times": {"this_calculation": ["r²SCAN+rVV10 single point (16 atoms, 36 k-points, spin-polarised): 19 s on 4 vCPUs (AMD EPYC).", "r²SCAN+rVV10 single point, 11 runs: from 11 s (16 atoms, 140 k-points, spin-polarised, light settings) to 34 s (32 atoms, 84 k-points, spin-polarised, light settings) on 16 vCPUs, summing to 3.4 min.", "r²SCAN+rVV10 relaxation (16 atoms, 168 k-points, 6 steps): 15 s on 16 vCPUs (AMD EPYC).", "r²SCAN+rVV10 single point with band energies (16 atoms, 192 k-points, bands at 261 k-points): 27 s on 16 vCPUs (AMD EPYC).", "r²SCAN+rVV10 single point with density of states (16 atoms, 72 k-points, 576-point k-mesh for the density of states): 13 s on 16 vCPUs (AMD EPYC).", "r²SCAN+rVV10+SOC single point with density of states (16 atoms, 72 k-points, 576-point k-mesh for the density of states): 95 s on 16 vCPUs (AMD EPYC).", "Together these used 95 vCPU-minutes."]}}